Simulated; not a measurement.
{"formula": "Sc5Al2Te2", "space_group": "Cmce", "property": "electric field gradients and quadrupole couplings", "method": {"name": "r²SCAN", "program": "dft", "known_error": "In our tests on 74 crystals, none a known magnet or with a U, 83 quadrupole couplings lay typically 10% from the measured ones, but small ones can be far off, and in four salts with nearly degenerate d orbitals Fe's Mössbauer splittings were mostly 1.6 to 3 times too large."}, "notes": ["The gradients are for atoms at rest. Vzz is the tensor's principal value of largest size. A coupling is the size of eQVzz/h, for the isotope's tabulated quadrupole moment Q (Stone, IAEA, INDC(NDS)-0833, 2021). A site's number counts its element's sites in the structure's order.", "Spin–orbit coupling is left out, which can move the gradients at and beside Te. In our tests it moved some heavy elements' by next to nothing, and Bi's in Bi₂Se₃ by over half.", "The gradients are those of the magnetic state, whose order, uneven filling of the orbitals or slight distortion can give a site a gradient or an asymmetry that the structure's symmetry forbids. Where it makes a site's atoms differ, the largest is given. An NQR line leaves out the hyperfine field of that order, which would split it.", "The remaining notes are on the crystal's structure and ground state.", "r²SCAN can give a metal moments that are too large, or that the real one lacks, and can choose the wrong order."], "caution": "Some of these results are doubtful; see the notes after them.", "values": {"sites": {"Sc1": {"Vzz_1e21_V_per_m2": 5.46, "asymmetry": 0.16, "isotope": "45Sc", "quadrupole_coupling_size_MHz": 29.1, "highest_NQR_line_MHz": 6.21}, "Sc2": {"Vzz_1e21_V_per_m2": 0.89, "asymmetry": 0.4, "isotope": "45Sc", "quadrupole_coupling_size_MHz": 4.73, "highest_NQR_line_MHz": 0.997}, "Al": {"Vzz_1e21_V_per_m2": 0.88, "asymmetry": 0.3, "Vzz_axis": "towards a neighbouring Al", "isotope": "27Al", "quadrupole_coupling_size_MHz": 3.1, "highest_NQR_line_MHz": 0.915}, "Te": {"Vzz_1e21_V_per_m2": -3.89, "asymmetry": 0.63}}}, "structure": {"cell": {"a": 14.62, "b": 7.487, "c": 7.497}, "sites": [["Sc", "4a", 0, 0, 0], ["Sc", "16g", 0.1276, 0.1666, 0.3321], ["Al", "8f", 0, 0.1279, 0.6255], ["Te", "8d", 0.2054, 0, 0]], "relaxed_in": "r²SCAN", "starting_structure": "a guess, made by putting other elements into another crystal's structure, and relaxing or resizing it with learned potentials"}, "ground_state": {"method": "r²SCAN", "program": "dft", "energy_above_hull_meV_per_atom": 0, "magnetic_order": "ferromagnetic"}, "notes_on_the_results": {"notes": ["By Löwdin's projections, Al's p orbital along the axis of Vzz holds 0.85 electrons, and the two across it 1.02 each on average. These counts move charge from anions to cations, so they compare only between sites with like neighbours, and to about 0.03 electron. In our tests an imbalance of under 0.2 electron followed the gradient poorly.", "At Sc1, Sc2 and Te, a coarser mesh of k-points may change the gradient by up to a quarter, or by 0.04 × 10²¹ V/m² where it is small."]}, "run_times": {"this_property": ["r²SCAN single point with electric field gradients, 2 runs (18 atoms, spin-polarised): 93 s (300 k-points) and 1.7 min (560 k-points) on 16 vCPUs (AMD EPYC).", "r²SCAN single point (18 atoms, 288 k-points, spin-polarised): 1.7 min on 16 vCPUs (AMD EPYC).", "Together these used 80 vCPU-minutes."]}}